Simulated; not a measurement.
{"material": "amorphous SiO₂/largely crystalline HfO₂ with an oxide layer of Ho", "family": "dipole layers between amorphous silica and largely crystalline hafnia", "design": {"dopant": "Ho", "codopant": null, "share": 50}, "added_cations_1e14_per_cm2": {"Ho": 7.26}, "method": "Learned potentials made this structure. NEP89 quenched the two films, and PET-MAD relaxed them, and then, with every mass set to 25 u, melted the middle of the stack at 5000 K, held it at 3200 K for 4.5 ps, cooled it to 1400 K in 9 ps and then to 100 K, and relaxed it. r²SCAN in our DFT code at 500 eV (PAW, Γ point, dipole correction) then relaxed it for up to 12 steps, towards 0.12 eV/Å. Atoms tagged 0 stayed where the potentials put them, and those tagged 2 moved as one body. The undoped stacks' and crystalline oxides' values were calculated beforehand in our DFT code, with the same PAW files. A threshold shift is the vacuum step of a blank, which is the same stack with a layer of HfO₂, less this stack's. The learned potential is poor for open 4f shells, so it melted Y in place of Ho, and only the DFT relaxation tells the two apart. There Ho is trivalent, with its 4f electrons held in the core, so their levels are left out of the gap.", "check_against_measurements": "This method missed its check: for six elements, differences between mean shifts were 0.32 V off, where 0.25 was allowed and predicting no change gives 0.44. That supports a large change's direction, and not its size. The other quantities are unchecked. No measured shift was compared for Ho.", "limits": "There is no silicon channel, gate metal or fixed charge, and the layer was put at the interface by hand. The potentials have no explicit long-range electrostatics. PET-MAD's energies favour large dipoles more than r²SCAN's do, so it probably exaggerates differences between layers. The slab's free faces can set its gap. The melt's height is fixed by an assumed volume for each oxide, which the added thickness mostly repeats.", "note": "This is one small glass. Its step scatters from glass to glass by 0.6 to 1.2 V, depending on the layer, so only the mean of many is a prediction. A state's shares are as our DFT code divides it among the atoms, and another division would give other shares.", "caution": "Some of these results are doubtful; see the notes after them.", "zero_of_the_shifts": "The blank only adds HfO₂ to HfO₂, which should shift nothing, yet its vacuum step lies 0.26 ± 0.05 V from that of the stack with no layer, for an unknown cause. So the zero of these shifts is unsure by about that much, and those from the blank were mostly more negative than the measured ones.", "threshold_shift_of_all_cells_V": {"mean": -0.288, "standard_error": 0.065, "cells": 128, "mean_from_the_stack_with_no_layer": -0.023}, "r2SCAN": {"vacuum_step_hafnia_less_silica_eV": -1.738, "slab_gap_eV": 3.445, "highest_filled_state_shares": {"O": 0.95, "Si": 0.02, "Hf": 0.0, "Ho": 0.03}, "lowest_empty_state_shares": {"O": 0.39, "Si": 0.0, "Hf": 0.61, "Ho": 0.0}, "threshold_shift_V": 0.822, "largest_force_left_eV_per_angstrom": 0.045, "dopants": {"Ho": {"effective_coordination_number": 5.32, "oxygen_bond_angstrom": 2.239, "share_of_its_oxygens_on_Si": 0.66, "share_of_its_oxygens_on_Hf": 0.38}}, "Si_O_Si_bridges": 35, "oxygens_on_one_Si": 26, "O_O_bonds": 0}, "structure_from_the_learned_potentials": {"cell_angstrom": [10.5, 10.5, 30.0], "elements": "O O O O O O O O O O Si O O Si O Si O Si Si Si O O Si O Si Si O O O O O O O O O Si Si Si Si O O O O Si Si Si Si O O O O O O Si O Si Si Si O Si Si O O O Si O O O O O O O O O Hf O O Hf O O O O Hf Hf O Hf Hf O O O O O O O Hf Hf Hf O O O Hf O O O O Hf O O O O O Hf Hf O O O O Hf O O O Hf Hf O O Hf Hf O O O Hf O Hf O O Hf Hf O Hf O Hf O O O O Ho O O Ho O Ho O Ho O Ho Ho O O O Ho O O O Ho", "tags": "11111101011001100110110011000111111010000000110010101101010001010100000021221212222211112112111112211221111222121222221121212211222221111121221111111111111111111111", "positions_angstrom": [[9.166, 3.44, 13.828], [7.248, 2.932, 12.207], [8.267, 9.646, 10.06], [10.202, 0.154, 11.265], [9.234, 4.878, 11.645], [10.049, 2.046, 15.658], [4.453, 9.65, 7.075], [8.235, 0.972, 14.098], [8.537, 1.467, 6.626], [8.468, 7.175, 10.762], [4.861, 9.002, 15.832], [7.376, 3.233, 5.313], [0.946, 4.693, 7.315], [3.943, 1.435, 15.475], [5.97, 0.456, 11.042], [6.876, 3.673, 9.236], [5.668, 2.308, 6.838], [6.485, 10.236, 19.052], [1.882, 3.086, 10.83], [7.638, 4.477, 6.354], [7.333, 4.865, 10.167], [7.07, 2.115, 9.636], [7.037, 1.801, 6.098], [3.736, 7.984, 9.134], [8.606, 2.327, 14.967], [9.85, 10.091, 9.827], [4.227, 7.091, 6.727], [0.634, 2.072, 6.906], [2.06, 8.692, 7.208], [4.446, 4.261, 12.761], [4.433, 2.685, 16.426], [4.47, 6.281, 11.042], [7.824, 9.151, 12.469], [0.72, 2.892, 11.917], [2.802, 6.289, 13.089], [10.15, 5.696, 7.338], [8.156, 4.21, 12.73], [1.544, 3.213, 7.644], [5.978, 0.838, 9.485], [6.539, 0.26, 5.721], [0.088, 8.867, 9.04], [5.784, 6.479, 8.703], [7.687, 3.846, 7.852], [4.573, 2.698, 7.964], [7.594, 8.497, 11.008], [4.99, 7.246, 9.896], [0.469, 8.68, 7.458], [9.09, 5.178, 6.213], [6.056, 8.251, 10.589], [5.279, 3.87, 8.878], [3.615, 7.957, 15.749], [10.352, 9.984, 6.683], [3.071, 2.075, 11.214], [10.035, 7.834, 16.149], [9.738, 0.863, 8.813], [3.524, 5.359, 11.971], [5.798, 6.813, 7.096], [8.748, 5.674, 10.296], [4.536, 1.378, 8.92], [9.944, 0.983, 7.212], [3.575, 8.362, 7.545], [7.204, 5.187, 13.557], [6.461, 5.6, 6.267], [4.257, 10.497, 16.243], [6.073, 9.755, 6.938], [4.89, 9.935, 19.294], [9.519, 5.755, 8.832], [6.605, 8.215, 6.786], [3.15, 3.108, 7.303], [6.627, 10.364, 8.353], [1.504, 2.949, 9.232], [10.481, 7.232, 6.941], [4.64, 1.3, 22.87], [0.988, 4.617, 18.855], [1.138, 8.021, 24.259], [1.135, 9.275, 22.676], [2.458, 4.634, 11.001], [6.386, 5.436, 23.159], [7.186, 0.056, 20.532], [1.14, 6.549, 22.872], [6.386, 4.062, 24.629], [8.134, 9.277, 22.676], [9.887, 5.438, 23.159], [4.639, 2.769, 24.261], [4.738, 7.075, 19.301], [1.068, 3.747, 20.656], [2.386, 6.403, 14.985], [9.799, 2.83, 20.748], [8.137, 6.552, 22.869], [7.467, 8.909, 18.75], [2.703, 2.556, 20.649], [1.14, 4.024, 22.679], [4.812, 1.76, 14.148], [6.27, 4.898, 21.028], [0.985, 6.616, 19.076], [1.06, 9.433, 20.5], [3.288, 1.068, 19.4], [2.889, 1.622, 24.687], [2.887, 4.063, 24.638], [4.071, 5.333, 15.74], [8.746, 1.42, 19.8], [9.883, 1.623, 24.686], [2.889, 6.873, 24.687], [7.334, 2.949, 15.746], [9.843, 0.009, 21.024], [7.551, 7.09, 17.665], [4.976, 2.263, 19.574], [6.387, 9.313, 24.634], [8.138, 1.305, 22.861], [4.638, 6.552, 22.868], [2.79, 5.12, 21.038], [9.885, 0.187, 23.16], [4.421, 4.031, 20.48], [6.386, 6.87, 24.686], [9.887, 6.873, 24.685], [4.643, 9.276, 22.674], [4.634, 4.024, 22.678], [2.887, 0.187, 23.159], [4.288, 4.575, 18.512], [9.773, 0.97, 18.34], [1.136, 1.3, 22.876], [4.454, 6.481, 17.468], [4.639, 8.021, 24.259], [10.098, 5.378, 21.044], [2.888, 9.314, 24.628], [8.137, 2.771, 24.255], [4.361, 8.407, 20.629], [6.907, 0.922, 18.092], [8.137, 4.029, 22.673], [6.392, 1.62, 24.684], [8.136, 8.021, 24.26], [9.886, 4.064, 24.63], [6.39, 0.184, 23.158], [10.02, 9.443, 15.977], [2.235, 2.011, 18.006], [8.232, 4.644, 20.524], [8.129, 8.424, 20.675], [1.602, 4.545, 15.233], [1.137, 2.773, 24.263], [10.07, 7.184, 17.657], [2.888, 5.435, 23.164], [9.882, 9.314, 24.632], [8.06, 6.461, 19.55], [6.292, 8.033, 21.141], [10.179, 7.997, 20.154], [2.549, 3.967, 17.163], [5.754, 8.149, 16.985], [5.854, 9.236, 14.624], [0.926, 2.907, 14.028], [8.42, 7.487, 15.846], [8.221, 0.902, 11.832], [6.423, 5.544, 17.231], [0.781, 0.595, 16.932], [1.76, 10.126, 18.776], [4.923, 2.162, 12.076], [6.188, 3.031, 17.776], [2.352, 6.423, 17.547], [2.944, 10.304, 21.06], [0.584, 7.214, 15.126], [7.931, 9.336, 14.591], [2.328, 1.536, 15.224], [2.304, 7.775, 20.225], [7.83, 3.261, 19.211], [5.632, 4.205, 14.668]]}, "structure_after_r2SCAN": {"cell_angstrom": [10.5, 10.5, 30.0], "elements": "O O O O O O O O O O Si O O Si O Si O Si Si Si O O Si O Si Si O O O O O O O O O Si Si Si Si O O O O Si Si Si Si O O O O O O Si O Si Si Si O Si Si O O O Si O O O O O O O O O Hf O O Hf O O O O Hf Hf O Hf Hf O O O O O O O Hf Hf Hf O O O Hf O O O O Hf O O O O O Hf Hf O O O O Hf O O O Hf Hf O O Hf Hf O O O Hf O Hf O O Hf Hf O Hf O Hf O O O O Ho O O Ho O Ho O Ho O Ho Ho O O O Ho O O O Ho", "tags": "11111101011001100110110011000111111010000000110010101101010001010100000021221212222211112112111112211221111222121222221121212211222221111121221111111111111111111111", "positions_angstrom": [[9.199, 3.377, 13.808], [7.251, 2.901, 12.231], [8.269, 9.633, 10.039], [10.176, 0.161, 11.269], [9.235, 4.855, 11.643], [10.082, 1.987, 15.629], [4.453, 9.65, 7.075], [8.267, 0.906, 14.077], [8.537, 1.467, 6.626], [8.476, 7.158, 10.768], [4.938, 8.944, 15.783], [7.376, 3.233, 5.313], [0.946, 4.693, 7.315], [3.975, 1.384, 15.427], [5.984, 0.44, 11.037], [6.876, 3.673, 9.236], [5.668, 2.308, 6.838], [6.528, 10.213, 19.02], [1.883, 3.073, 10.829], [7.638, 4.477, 6.354], [7.331, 4.863, 10.168], [7.061, 2.118, 9.648], [7.037, 1.801, 6.098], [3.736, 7.984, 9.134], [8.638, 2.263, 14.939], [9.85, 10.093, 9.824], [4.227, 7.091, 6.727], [0.634, 2.072, 6.906], [2.06, 8.692, 7.208], [4.492, 4.219, 12.708], [4.471, 2.61, 16.398], [4.495, 6.266, 11.03], [7.836, 9.14, 12.441], [0.724, 2.904, 11.919], [2.843, 6.244, 13.072], [10.15, 5.696, 7.338], [8.178, 4.174, 12.736], [1.544, 3.213, 7.644], [5.978, 0.838, 9.485], [6.539, 0.26, 5.721], [0.088, 8.867, 9.04], [5.784, 6.479, 8.703], [7.687, 3.846, 7.852], [4.573, 2.698, 7.964], [7.6, 8.482, 10.982], [4.99, 7.248, 9.89], [0.469, 8.68, 7.458], [9.09, 5.178, 6.213], [6.06, 8.252, 10.577], [5.279, 3.87, 8.878], [3.715, 7.872, 15.713], [10.352, 9.984, 6.683], [3.058, 2.047, 11.214], [10.107, 7.804, 16.118], [9.738, 0.863, 8.813], [3.56, 5.329, 11.945], [5.798, 6.813, 7.096], [8.752, 5.658, 10.296], [4.536, 1.378, 8.92], [9.944, 0.983, 7.212], [3.575, 8.362, 7.545], [7.236, 5.14, 13.585], [6.461, 5.6, 6.267], [4.312, 10.434, 16.165], [6.073, 9.755, 6.938], [4.937, 9.896, 19.223], [9.519, 5.755, 8.832], [6.605, 8.215, 6.786], [3.15, 3.108, 7.303], [6.627, 10.364, 8.353], [1.504, 2.949, 9.232], [10.481, 7.232, 6.941], [4.668, 1.264, 22.791], [1.061, 4.546, 18.787], [1.166, 7.985, 24.181], [1.164, 9.239, 22.598], [2.492, 4.609, 10.979], [6.415, 5.401, 23.08], [7.195, 0.027, 20.512], [1.168, 6.514, 22.793], [6.414, 4.026, 24.551], [8.162, 9.241, 22.598], [9.916, 5.402, 23.081], [4.668, 2.734, 24.182], [4.744, 7.036, 19.228], [1.092, 3.682, 20.582], [2.44, 6.329, 14.966], [9.814, 2.79, 20.689], [8.166, 6.516, 22.79], [7.524, 8.898, 18.705], [2.74, 2.51, 20.591], [1.169, 3.988, 22.601], [4.826, 1.746, 14.093], [6.304, 4.847, 20.953], [1.052, 6.55, 19.036], [1.08, 9.401, 20.417], [3.332, 1.034, 19.335], [2.918, 1.586, 24.608], [2.916, 4.027, 24.559], [4.131, 5.24, 15.697], [8.763, 1.396, 19.712], [9.911, 1.587, 24.608], [2.918, 6.837, 24.608], [7.354, 2.876, 15.71], [9.861, -0.03, 20.944], [7.626, 7.066, 17.601], [5.019, 2.23, 19.508], [6.415, 9.277, 24.556], [8.166, 1.269, 22.782], [4.666, 6.516, 22.789], [2.81, 5.084, 20.95], [9.914, 0.151, 23.081], [4.451, 3.991, 20.408], [6.415, 6.835, 24.608], [9.916, 6.837, 24.607], [4.672, 9.24, 22.596], [4.663, 3.989, 22.6], [2.916, 0.151, 23.081], [4.373, 4.517, 18.435], [9.857, 0.976, 18.302], [1.165, 1.264, 22.798], [4.54, 6.43, 17.388], [4.668, 7.985, 24.18], [10.149, 5.335, 20.956], [2.916, 9.278, 24.55], [8.166, 2.735, 24.177], [4.392, 8.367, 20.551], [6.978, 0.922, 18.097], [8.166, 3.993, 22.595], [6.42, 1.584, 24.605], [8.165, 7.986, 24.182], [9.914, 4.029, 24.552], [6.418, 0.149, 23.08], [10.092, 9.415, 15.978], [2.283, 1.974, 17.953], [8.264, 4.612, 20.441], [8.163, 8.378, 20.618], [1.659, 4.471, 15.198], [1.166, 2.737, 24.185], [10.132, 7.126, 17.612], [2.917, 5.399, 23.085], [9.911, 9.278, 24.553], [8.098, 6.431, 19.492], [6.319, 7.978, 21.067], [10.216, 7.953, 20.095], [2.614, 3.925, 17.124], [5.836, 8.117, 16.945], [5.933, 9.166, 14.576], [0.949, 2.845, 14.022], [8.5, 7.46, 15.784], [8.198, 0.874, 11.826], [6.502, 5.515, 17.186], [0.839, 0.569, 16.884], [1.801, 10.083, 18.7], [4.919, 2.132, 12.03], [6.216, 3.026, 17.72], [2.417, 6.341, 17.489], [2.971, 10.272, 20.985], [0.666, 7.193, 15.103], [7.997, 9.279, 14.533], [2.359, 1.476, 15.186], [2.335, 7.74, 20.171], [7.883, 3.257, 19.111], [5.655, 4.102, 14.6]]}, "notes_on_the_results": {"known_limit": "Where our DFT code holds a lanthanide's 4f shell in the core, it uses pslibrary's PAW files with an added f projector. That projector was set by agreement with VASP, so a repeat in VASP isn't wholly independent. "}, "run_times": ["melt and quench of 2 cells with the learned potential PET-MAD, 64 runs (164 atoms): 2,412 to 5,199 s each on 4 vCPUs (AMD EPYC, Intel Xeon).", "r²SCAN relaxation in our DFT code, 128 runs (164 atoms): 117 to 1,041 s each on 16 vCPUs (AMD EPYC, Intel Xeon).", "HSE06 single point in our DFT code, 4 runs (164 atoms): 493 to 879 s each on 16 vCPUs (AMD EPYC, Intel Xeon)."]}